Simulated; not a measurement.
{"fragment": "acac", "formula": "C5H7O2", "abbreviations": {"acac": "acetylacetonate, C5H7O2"}, "face": "MnP-type RhSi(011)", "about": "Part of a network of reactions for the thermal atomic layer deposition of RhSi on itself. The slab was cut from the crystal at rev-vdW-DF2's lattice (a = 5.570, b = 3.107, c = 6.393 Å), and is 7.0 Å thick, with its lowest 50% of atoms held and Si outermost. In rev-vdW-DF2 it had the lowest surface energy of 38 endings of 9 low-index faces that aren't polar, each in its smallest cell, at chemical potentials midway between those of the film's equilibria with its two neighbouring solids. In rev-vdW-DF2's tests of this slab with Cl, CO and an adatom, a finer k-mesh than the energies' moved an energy of adsorption by up to 0.02 eV (1.2%), and more held layers by 0.05 eV (3.8%), where the percentages are of those energies' mean size. The film is taken to be this form of the crystal, though it may grow in another, or be amorphous.", "method": "Plane-wave PAW DFT. rev-vdW-DF2 made the structures and vibrations, from starts that learned potentials proposed, and r²SCAN+rVV10, optB88-vdW and RPBE are single points on those structures. optB88-vdW is close kin to rev-vdW-DF2, so their agreement shows little, and RPBE has no dispersion, so it binds large fragments too weakly. A star marks what is adsorbed. Each fragment is alone in its cell on a clean face, where a film that grows is crowded and rough. Energies are electronic, with no zero-point energy unless they say so. The slab is Rh48Si48, with its lowest 48 atoms held, in a cell of 1.58 nm² by 25 Å, with a dipole correction. Its k-mesh is 2×2 shifted for structures and 2×2 shifted for energies, which are extrapolated from a Gaussian smearing of 0.2 eV. Each energy had a search for lower electronic states. rev-vdW-DF2's also tested for a magnet, and the other methods have spin only where it found one. Free molecules and solids were relaxed in rev-vdW-DF2 too, in cells and meshes of their own, and each method has one cutoff for them and the slab. Atoms count as bonded within 1.22 times the sum of their covalent radii plus 0.1 Å, and hollows of different stacking aren't told apart. Wavenumbers are with the slab held still, so by the reduced mass the stretch of a bond to one of its atoms is too low, by up to about half where that atom is much the lighter.", "search": "The learned potential PET-MAD relaxed 112 starts, which were made by docking it at random sites. It then tried 96 changes to the lowest. Another learned potential relaxed 144 more starts. DFT relaxed 5 of the proposed structures.", "known_errors": ["Against 9 binding energies of H, O and small molecules on Ru, Rh and Ir, derived from measurements, the mean absolute error was 0.33 eV (29% of the mean size) in rev-vdW-DF2, 0.49 (43%) in r²SCAN+rVV10, 0.33 (29%) in optB88-vdW and 0.29 (25%) in RPBE. In rev-vdW-DF2, all of them were too strong. RPBE's error is mostly that of NH₃ and two alkanes, which it binds too weakly or not at all. In rev-vdW-DF2, 7 differences between them of over 0.2 eV (0.61 on average) were 25% off, and 100% had the right sign. So rev-vdW-DF2 missed our pass mark (0.2 eV and 25%, with differences under 50% off and 85% right in sign). Trends between faces are barely tested. No measured case had a halogen, a precursor or a large ligand, or was on Mo or a compound.", "A random 75 early fragments were searched again, about three times as hard and from another seed. In rev-vdW-DF2 that found a state over 0.1 eV lower (3% of a mean formation energy) in 6 of them, by at most 0.8 eV. The larger ones among them had had about 50 to 65 starts on PET-MAD, where later ones have 112."], "formation_energy_eV": {"reaction": "5 CH4(g) + 2 H2O(g) → acac* + 8.5 H2(g)", "rev-vdW-DF2": 3.65, "r²SCAN+rVV10": 4.12, "optB88-vdW": 3.51, "RPBE": 6.05, "range": "2.54 eV, 59% of their mean size (0.61 eV without RPBE)", "signs": "agree"}, "in_rev-vdW-DF2": {"bonded": "O to 1 Si (×2); C to 1 Rh (×2)", "bonds_to_the_slab_Å": {"O6–Si(s)": [1.73], "C7–Rh(s)": [2.37], "C9–Rh(s)": [2.21], "O14–Si(s)": [1.69]}, "own_bonds_Å": {"C1–C5": 1.5, "C5–O6": 1.38, "C5–C7": 1.4, "C7–C9": 1.49, "C9–C10": 1.52, "C9–O14": 1.45}, "bader_charge_e": -1.58, "bader_charges_e": {"C1": 0.02, "C5": 0.49, "O6": -1.31, "C7": -0.07, "C9": 0.36, "C10": 0.03, "O14": -1.27}, "work_function_eV": {"clean": 4.84, "with_it": 4.63}, "d_band_centre_of_the_bonded_atoms_when_clean_eV": -2.07, "largest_move_of_a_slab_atom_Å": 0.22, "poses_and_their_eV_above_it_on_the_structures_mesh": [["O to 1 Si (×2); C to 1 Rh (×2)", 0.0], ["C to 1 Rh (×2); O to 1 Si (×2)", 0.02], ["O to 1 Si (×2)", 0.04], ["O to 1 Si (×2)", 0.07], ["O to 1 Si (×2); C to 1 Rh and 1 Si", 0.11]], "structure_Å": "C1 0.00 0.00 2.78; H2 0.30 0.28 3.81; H3 -0.68 0.78 2.42; H4 -0.52 -0.97 2.83; C5 1.25 -0.06 1.96; O6 1.83 1.18 1.80; C7 1.84 -1.28 1.64; H8 1.20 -2.14 1.89; C9 3.25 -1.71 1.45; C10 4.20 -0.97 2.37; H11 5.22 -1.38 2.30; H12 4.23 0.11 2.16; H13 3.86 -1.11 3.41; O14 3.31 -3.13 1.73; Si(s) 1.44 1.76 0.21; Rh(s) 1.14 -0.61 -0.52; Rh(s) 3.78 -1.56 -0.70; Si(s) 3.56 -3.83 0.22"}, "run_times": ["a search for a fragment's poses with the learned potential PET-MAD (110 atoms): 763 s on 16 vCPUs (AMD EPYC).", "relaxations with a learned potential, and not DFT (110 atoms): 34 s on one shared H100.", "rev-vdW-DF2 relaxation of a slab, 6 runs (96 to 110 atoms): 34 to 280 s each on 16 vCPUs (AMD EPYC).", "rev-vdW-DF2 single point on a slab, with a search for lower electronic states, 3 runs (96 to 110 atoms): 30 to 1,293 s each on 16 vCPUs (AMD EPYC, Intel Xeon).", "r²SCAN+rVV10 single point on a slab, with a search for lower electronic states, 2 runs (96 to 110 atoms): 138 to 190 s each on 16 vCPUs (AMD EPYC).", "optB88-vdW single point on a slab, with a search for lower electronic states, 2 runs (96 to 110 atoms): 26 to 38 s each on 16 vCPUs (AMD EPYC).", "RPBE single point on a slab, with a search for lower electronic states, 2 runs (96 to 110 atoms): 19 to 25 s each on 16 vCPUs (AMD EPYC).", "rev-vdW-DF2 force constants of an adsorbate by finite differences in the DFT code, 3 runs (110 atoms): 869 to 3,119 s each on 16 vCPUs (Intel Xeon)."]}